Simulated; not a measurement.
{"formula": "YC2", "space_group": "I4/mmm", "property": "pair of antisites", "of": {"defect": "C and Y on each other's sites", "ends_as": "another defect, in which an exchanged atom lies far from the site that it was given", "charge": 0}, "method": {"name": "r²SCAN supercell, relaxed in a fixed cell", "program": "dft", "known_error": "It wasn't checked against measurement; in seven tests a larger cell changed it by up to 0.34 eV, and may change it by more where the two atoms aren't neighbours or leave their sites."}, "notes": ["Two nearby atoms of unlike elements, from among C and Y, were exchanged in a supercell of 48 atoms that repeats every 9.6 Å, and all atoms were relaxed in the fixed cell.", "The remaining notes are on the crystal's structure and ground state.", "A real form can lie above another if it is made at high pressure or temperature. DFT can also misrank two forms, as r²SCAN puts rutile above anatase, and hcp Co above bcc."], "caution": "Some of these results are doubtful; see the notes after them.", "structure": {"cell": {"a": 3.676, "c": 6.186}, "sites": [["Y", "2a", 0, 0, 0], ["C", "4e", 0, 0, 0.3955]], "relaxed_in": "r²SCAN", "starting_structure": "a measured one from the Crystallography Open Database"}, "values": {"energy_to_exchange_two_nearby_atoms_eV": 7.03}, "ground_state": {"method": "r²SCAN", "program": "dft", "energy_above_hull_meV_per_atom": 53, "magnetic_order": "none"}, "notes_on_the_results": {"notes": ["The cheapest pair that stays exchanged is C–Y (3.74 Å), whose exchange takes 7.03 eV.", "The exchanged Y ends 1.2 Å and the exchanged C ends 1.7 Å from the site that it was given, so the energy is that of what the swap turns into, and not of a plain pair of antisites. The distances that shorten by 0.4 Å or more, to under 3.6 Å, are 1 Y–Y from 4.04 to 3.15 Å, 2 C–Y from 2.68 to 2.24 Å, 1 C–C from 2.68 to 1.29 Å, 2 Y–Y from 4.04 to 3.32 Å, 1 C–C from 2.45 to 1.35 Å, 1 Y–Y from 4.04 to 3.43 Å and 35 more, which may include new bonds. Besides, 2 Y and 5 C move by 0.7 to 1.7 Å.", "A learned potential (PET-OMat) gave DFT its first guess. It also pushed the atoms around this pair to look for other minima, and the lowest that it reached in that way led DFT to the form that counts. C–Y (2.45 Å) and C–Y (2.68 Å) don't count, since on relaxing one of the two atoms goes back to its own site.", "The remaining notes are on the crystal's structure and ground state.", "Another structure of this formula, one from OQMD in space group C2/m, lies 20 meV per atom below the crystal."]}, "run_times": {"this_property": ["The learned potential PET-OMat, relaxations of a supercell with an antisite pair, 2 runs (48 atoms): 47 s (2 defect positions) and 64 s (1 defect position) on 16 vCPUs.", "r²SCAN relaxation in a fixed cell, 4 runs (48 atoms, 3×3×3 k-mesh): from 41 s (15 steps) to 92 s (12 steps) on 16 vCPUs (AMD EPYC), summing to 4.5 min.", "r²SCAN single point, 2 runs (3 atoms): 4 s (432 k-points) and 6 s (3,456 k-points) on 4 vCPUs (AMD EPYC).", "r²SCAN single point (48 atoms, 6×6×6 k-mesh): 2.1 min on 16 vCPUs (AMD EPYC).", "Together these used 2.2 vCPU-hours.", "Its runs, timed or not, include those on the perfect crystal."]}}